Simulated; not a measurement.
{"formula": "CaTi(BO3)2", "space_group": "R-3", "property": "spin–orbit splittings at the band edges", "method": {"name": "r²SCAN with spin–orbit coupling", "program": "dft", "known_error": "In our tests on 11 semiconductors with no atom heavier than tellurium, r²SCAN's split-off energies were typically 5% under the measured ones (in Carrier and Wei, arXiv:cond-mat/0403409), while its gaps are usually too narrow, and its spin splittings have had only one test against measurement (Sakano et al., arXiv:1205.3005)."}, "notes": ["The bands, and so the gap, were made self-consistent with spin–orbit coupling, with no atom moved.", "The crystal has an inversion, which with time reversal keeps every level twofold, so no band's spins are split.", "Coordinates of k are in the reciprocal axes of the conventional cell.", "The remaining notes are on the crystal's structure and ground state.", "In a wide-gap oxide of Ti, V, Nb, Ta, Mo or W, the gap in r²SCAN is typically 0 to 15% below the measured edge of absorption, by our tests."], "structure": {"cell": {"a": 4.816, "c": 15.602}, "sites": [["Ca", "3a", 0, 0, 0], ["Ti", "3b", 0, 0, 0.5], ["B", "6c", 0, 0, 0.2385], ["O", "18f", 0.0273, 0.4082, 0.9071]], "relaxed_in": "r²SCAN", "starting_structure": "a calculated one, made by putting other elements into a structure from the Materials Project or the Crystallography Open Database and relaxing it with the learned potential PET-OMat"}, "values": {"r²SCAN_gap_without_the_coupling_eV": 3.56, "r²SCAN_gap_with_the_coupling_eV": 3.56, "valence_top_at": "zone-boundary point k = (0, 0.5, 1)", "conduction_bottom_at": "zone-boundary point k = (0, 0.5, 1)", "valence_spin_splitting_meV": 0, "valence_spin_splitting_coefficient_α_eV_Å": 0, "conduction_spin_splitting_meV": 0, "conduction_spin_splitting_coefficient_α_eV_Å": 0}, "ground_state": {"method": "r²SCAN", "program": "dft", "energy_above_hull_meV_per_atom": 7, "magnetic_order": "none"}, "notes_on_the_results": {"notes": ["Without the coupling, neither edge is a threefold level that lies clear of the other bands, so no split-off energy is given."]}, "run_times": {"this_property": ["r²SCAN+SOC single point with band energies (10 atoms, 98 k-points, with a search for the band edges over many further k-points): 10 s on 16 vCPUs (AMD EPYC)."]}}